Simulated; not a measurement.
{"series": "Capture at the levels of Al_Zr–Ti_Hf in Hf₀.₅Zr₀.₅O₂ in hafnia's polar orthorhombic form, with Hf and Zr in alternate (001) planes", "what_changes": "the charge", "about": "These values are gathered from the members' own records, and the series may have further members that aren't given here. A pair of members is compared in the methods that have both. The methods disagree on it if two put it in opposite orders, each by more than any stated margin, and it's otherwise too close to tell if one is within that margin. Signs are counted likewise. A percentage is null where the mean size is within the margin. Agreement between methods doesn't show that they're right.", "quantities": [{"quantity": "the level above the valence band, in eV", "methods_and_checks": ["DFT, in supercells of 120 to 224 sites, with the screened hybrid HSE06, r²SCAN with 1/ε∞ of exact exchange (DD-r²SCAN), the middle-range hybrid HISS and plain r²SCAN. Each has its own band edges and its own curves, along the line between the two charges' minima. A small v is a vacancy. HSE06's levels passed their lab check, missing 55 measured ones, mostly in Si, Ge and GaN, by 0.13 eV on average (10% of the gap), while HISS's and r²SCAN's failed it. HSE06's differences within a host missed by 0.14 eV, nearly their own mean size, its only three in oxides were about 0.4 eV too shallow, and no gate oxide or silicon nitride was checked."], "members": [{"member": "(+2/+1)", "note": "Its own record has further notes. It's outside the gap in r²SCAN. The search for starts, in HSE06 or r²SCAN, met a state well under its own lowest Al_Zr–Ti_Hf(+2), at this charge or another, in which the host had rearranged further or another defect had formed. That state wasn't taken as a start. The search for starts, in HSE06 or r²SCAN, met a state well under its own lowest Al_Zr–Ti_Hf(+1), at this charge or another, in which the host had rearranged further or another defect had formed. That state wasn't taken as a start.", "HSE06": 0.44, "DD-r²SCAN": 0.85, "HISS": 0.96, "r²SCAN": -0.16}, {"member": "(+1/0)", "note": "Its own record has further notes. It's outside the gap in r²SCAN. The search for starts, in HSE06 or r²SCAN, met a state well under its own lowest Al_Zr–Ti_Hf(+1), at this charge or another, in which the host had rearranged further or another defect had formed. That state wasn't taken as a start. The search for starts, in HSE06 or r²SCAN, met a state well under its own lowest Al_Zr–Ti_Hf(0), at this charge or another, in which the host had rearranged further or another defect had formed. That state wasn't taken as a start.", "HSE06": 0.59, "HISS": 1.12, "r²SCAN": -0.02}, {"member": "(0/-1)", "note": "Its own record has further notes. The search for starts, in HSE06 or r²SCAN, met a state well under its own lowest Al_Zr–Ti_Hf(0), at this charge or another, in which the host had rearranged further or another defect had formed. That state wasn't taken as a start.", "HSE06": 0.98, "DD-r²SCAN": 1.41, "HISS": 1.55, "r²SCAN": 0.32}, {"member": "(-2/-3)", "note": "Its own record has further notes.", "HSE06": 5.21, "DD-r²SCAN": 5.5, "HISS": 5.78, "r²SCAN": 4.32}]}, {"quantity": "the mean of the two charges' relaxation energies, in eV"}, {"quantity": "the classical barrier to capturing an electron, in eV, where the level is in the gap and the curves give one under 2.5", "methods_and_checks": ["DFT, in supercells of 120 to 224 sites, with the screened hybrid HSE06, r²SCAN with 1/ε∞ of exact exchange (DD-r²SCAN), the middle-range hybrid HISS and plain r²SCAN. Each has its own band edges and its own curves, along the line between the two charges' minima. A small v is a vacancy. These missed their lab check: half of 16 in HSE06 were 0.12 to 2.3 eV where the measured activation energy is under 0.09, so a high one doesn't show that the real capture is slow."], "members": [{"member": "(+2/+1)", "note": "Its own record has further notes. HSE06's is over 2.5."}, {"member": "(+1/0)", "note": "Its own record has further notes. HSE06's is over 2.5."}, {"member": "(0/-1)", "note": "Its own record has further notes."}, {"member": "(-2/-3)", "note": "Its own record has further notes.", "HSE06": 0.07, "DD-r²SCAN": 0.0, "HISS": 0.03}]}, {"quantity": "the classical barrier to capturing a hole, in eV, where the level is in the gap and the curves give one under 2.5", "methods_and_checks": ["DFT, in supercells of 120 to 224 sites, with the screened hybrid HSE06, r²SCAN with 1/ε∞ of exact exchange (DD-r²SCAN), the middle-range hybrid HISS and plain r²SCAN. Each has its own band edges and its own curves, along the line between the two charges' minima. A small v is a vacancy. These missed their lab check: half of 16 in HSE06 were 0.12 to 2.3 eV where the measured activation energy is under 0.09, so a high one doesn't show that the real capture is slow."], "members": [{"member": "(+2/+1)", "note": "Its own record has further notes. DD-r²SCAN's rests on an extended curve.", "DD-r²SCAN": 0.02, "HISS": 0.03}, {"member": "(+1/0)", "note": "Its own record has further notes. HSE06's, DD-r²SCAN's and HISS's rest on an extended curve.", "HSE06": 0.07, "DD-r²SCAN": 0.01, "HISS": 0.02}, {"member": "(0/-1)", "note": "Its own record has further notes. HSE06's, DD-r²SCAN's and r²SCAN's rest on an extended curve.", "HSE06": 0.02, "DD-r²SCAN": 0.0, "HISS": 0.0}, {"member": "(-2/-3)", "note": "Its own record has further notes. HSE06's is over 2.5."}]}]}